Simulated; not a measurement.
{"formula": "FeSO4", "space_group": "Pnma", "property": "relaxed structure and ground state", "method": {"name": "rev-vdW-DF2", "program": "VASP 6.6.1", "in_general": "The crystal is relaxed with density functional theory in VASP, a plane-wave PAW code, using rev-vdW-DF2, a nonlocal van der Waals functional, with spin. DFT starts from a learned potential's guess (PET-MAD or PET-OMat) where that lies near the starting structure, and from the starting structure too where the guess goes far. A few collinear magnetic orders are tried wherever a moment survives, and the relaxation keeps the starting symmetry unless such an order lowers it. All this is at 0 K, for perfectly ordered crystals, without zero-point energy, spin–orbit coupling or a Hubbard U. VASP gives the energies, forces and stresses, and our own optimiser moves the atoms and the cell, with the stress corrected for the finite cutoff.", "caveats": ["This functional's exchange is a GGA's, which makes a magnetic insulator's gap far too narrow, or closes it. In our test rev-vdW-DF2 gave NiCl₂ 1.0 eV, where HSE06 gave 4.2."]}, "notes": ["This functional's exchange is a GGA's, which makes a magnetic insulator's gap far too narrow, or closes it. In our test rev-vdW-DF2 gave NiCl₂ 1.0 eV, where HSE06 gave 4.2."], "structure": {"cell": {"a": 8.745, "b": 6.757, "c": 4.813}, "sites": [["Fe", "4a", 0, 0, 0], ["S", "4c", 0.1777, 0.25, 0.4751], ["O", "4c", 0.1219, 0.25, 0.7694], ["O", "4c", 0.351, 0.25, 0.4642], ["O", "8d", 0.1249, 0.0668, 0.3354]], "relaxed_in": "rev-vdW-DF2", "starting_structure": "a measured one from the Crystallography Open Database", "before_relaxation": {"space_group": "Pnma", "cell": {"a": 8.704, "b": 6.801, "c": 4.787}, "sites": [["Fe", "4a", 0, 0, 0], ["S", "4c", 0.1782, 0.25, 0.4766], ["O", "4c", 0.1222, 0.25, 0.7681], ["O", "4c", 0.3496, 0.25, 0.4686], ["O", "8d", 0.1259, 0.0708, 0.3377]]}}, "values": {"volume_Å3_per_atom": 11.85, "density_g_per_cm3": 3.55, "formation_energy_eV_per_atom": -1.278, "band_gap_eV": 0.2, "least_direct_gap_eV": 0.2, "magnetic_order": "antiferromagnetic", "net_spin_moment_μB_per_formula_unit": 0.0, "largest_atomic_spin_moment_μB": 3.3}, "measured": ["Measured at an unlisted temperature: a = 8.704 Å, b = 6.801 Å and c = 4.787 Å (Weil, Acta Crystallographica E, 2007; COD 2216658). The relaxed volume is 0.4% larger. In the measured cell, the relaxed fractional coordinates put every atom within 0.04 Å of its measured place."], "notes_on_the_results": {"notes": ["Relaxed FeSO₄: space group Pnma, 24 atoms in the primitive cell, 11.85 Å³ per atom, 3.55 g/cm³", "Neighbours: Fe has 6 O (2 at 2.00, 2 at 2.14 and 2 at 2.28 Å) [FeO₆ octahedron, uneven bonds, angles 75 to 105°]. S has 4 O (2 at 1.48, 1 at 1.50 and 1 at 1.52 Å). O1 has 1 S at 1.50 Å and 2 Fe at 2.28 Å. O2 has 1 S at 1.52 Å and 2 Fe at 2.14 Å. O3 has 1 S at 1.48 Å and 1 Fe at 2.00 Å (S–O–Fe 136°). The shortest Fe–Fe distance is 3.38 Å.", "Formation energy: −1.278 eV per atom, from ferromagnetic bcc Fe (space group Im-3m), orthorhombic S₈ (space group Fddd) and O₂ molecules.", "Magnetism: antiferromagnetic, with no net moment. Spins are parallel out to 4.81 Å, and opposed in all of the Fe–Fe pairs at 4.99 Å and in none at 5.88 Å. The spins form alternating (100) layers, 4.4 Å apart. The moments within atomic spheres, whose radii are about 0.4 of each atom's shortest bond and so grow with it, are Fe ±3.30, O1 ±0.05, O2 ±0.05, O3 ±0.04 μB.", "No state is clearly lower than this one, of those found from 13 collinear starts. On the structure relaxed from parallel spins, rougher runs with fewer k-points give the states these energies in meV per Fe, by the share of Fe–Fe pairs that are opposed: none at 3.38 Å, all at 4.81 Å and half at 4.99 Å, −13.1; this order (none at 3.38 Å, none at 4.81 Å and all at 4.99 Å), −10.6; none at 3.38 Å, none at 4.81 Å and half at 4.99 Å, −5.6; half at 3.38 Å, none at 4.81 Å and half at 4.99 Å, −1.7; all at 3.38 Å, none at 4.81 Å and none at 4.99 Å, −0.3; parallel, 0. With the full k-points, and relaxed only where that promised a gain, this state lies 10.6 meV per Fe below parallel spins. Relaxing this order promised next to no gain, so its structure is the one to which the parallel start relaxed. The list leaves out further states, from −1.3 up.", "Band gap (rev-vdW-DF2): 0.20 eV, direct, at the zone-boundary point k = (0, 0, 0.5). The valence bands are as high at the zone-boundary point k = (0.5, 0, 0.5), to within 0.01 eV. Here k is in the reciprocal axes of the conventional cell."]}, "run_times": {"this_calculation": ["VASP, rev-vdW-DF2 single point, 20 runs: from 39 s (24 atoms, 36 k-points, light settings) to 17 min (48 atoms, 16 k-points, spin-polarised, light settings) on 32 vCPUs, summing to 2.3 h.", "The learned potential PET-OMat, finite-difference Hessian to precondition DFT's relaxation (24 atoms): 10 s on 4 vCPUs (Intel Xeon).", "VASP, rev-vdW-DF2 relaxation (24 atoms, 36 k-points, spin-polarised, 4 steps): 9.2 min on 32 vCPUs (Intel Xeon).", "VASP, rev-vdW-DF2 single point with band energies (24 atoms, 96 k-points, bands at 131 k-points, spin-polarised): 21 min on 32 vCPUs (AMD EPYC).", "Together these used 90 vCPU-hours."]}}